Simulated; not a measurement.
{"formula": "C14H9CuN6S", "space_group": "P-1", "property": "band gap", "method": {"name": "HSE06, without phonons or spin–orbit coupling, but for the values that name the coupling", "program": "dft", "known_error": "In our tests on 80 compounds of Cu or Ag, HSE06 missed the measured gap by 0.35 eV on average, and was usually too narrow."}, "notes": ["Coordinates of k are in the reciprocal axes of the conventional cell."], "values": {"band_gap_eV": 1.62, "gap_type": "direct", "valence_top_at": "zone-boundary point k = (0.5, 0, 0.5)", "conduction_bottom_at": "zone-boundary point k = (0.5, 0, 0.5)", "least_direct_gap_eV": 1.62, "band_gap_with_spin_orbit_eV": 1.62}, "structure": {"cell": {"a": 5.629, "b": 8.407, "c": 13.746, "alpha": 84.65, "beta": 83.71, "gamma": 85.66}, "sites": [["Cu", "2i", 0.1018, 0.3456, 0.004], ["C", "2i", 0.0156, 0.9584, 0.8866], ["C", "2i", 0.1266, 0.8248, 0.3718], ["C", "2i", 0.1541, 0.0654, 0.8275], ["C", "2i", 0.1747, 0.7465, 0.6334], ["C", "2i", 0.2523, 0.5875, 0.6543], ["C", "2i", 0.3094, 0.7546, 0.8671], ["C", "2i", 0.3665, 0.35, 0.4299], ["C", "2i", 0.3806, 0.0134, 0.7863], ["C", "2i", 0.389, 0.6201, 0.0843], ["C", "2i", 0.4192, 0.6291, 0.3552], ["C", "2i", 0.4601, 0.8544, 0.8082], ["C", "2i", 0.4614, 0.1938, 0.4468], ["C", "2i", 0.4717, 0.8762, 0.2798], ["C", "2i", 0.4879, 0.5379, 0.6229], ["N", "2i", 0.0896, 0.8041, 0.9065], ["N", "2i", 0.1956, 0.6718, 0.3925], ["N", "2i", 0.2545, 0.9324, 0.3163], ["N", "2i", 0.3135, 0.8554, 0.5842], ["N", "2i", 0.4225, 0.3338, 0.9449], ["N", "2i", 0.4363, 0.273, 0.701], ["H", "2i", -0.0063, 0.7902, 0.6582], ["H", "2i", 0.051, 0.1329, 0.5981], ["H", "2i", 0.0867, 0.1881, 0.8129], ["H", "2i", 0.1621, 1.0046, 0.081], ["H", "2i", 0.1327, 0.5034, 0.6939], ["H", "2i", 0.1842, 0.3848, 0.4578], ["H", "2i", 0.3632, 0.6296, 0.8835], ["H", "2i", 0.353, 0.1029, 0.487], ["H", "2i", 0.3656, 0.1923, 0.2218], ["S", "2i", 0.1277, 0.5497, 0.1227]], "relaxed_in": "r²SCAN+rVV10", "starting_structure": "a measured one from the Crystallography Open Database"}, "ground_state": {"method": "r²SCAN+rVV10", "program": "dft", "energy_above_hull_meV_per_atom": 238, "band_gap_eV": 0.68, "magnetic_order": "none"}, "notes_on_the_results": {"notes": ["Spin–orbit coupling doesn't change the gap in r²SCAN on this structure, and so is taken not to change HSE06's."]}, "run_times": {"this_property": ["HSE06 single point with band energies (62 atoms, 20 k-points, bands at 7 k-points): 39 s on 32 vCPUs (AMD EPYC).", "r²SCAN single point, 2 runs (62 atoms): 11 s (16 k-points) and 22 s (72 k-points) on 16 vCPUs (AMD EPYC).", "r²SCAN single point with band energies, 2 runs (62 atoms, 40 k-points): 27 s (bands at 52 k-points) and 44 s (bands at 130 k-points) on 16 vCPUs (AMD EPYC).", "r²SCAN+SOC single point with band energies (62 atoms, 24 k-points, with a search for the band edges over many further k-points): 46 s on 16 vCPUs (AMD EPYC).", "Together these used 61 vCPU-minutes.", "Of these, the runs added for a study of the band edges with spin–orbit coupling (methods run: r²SCAN, r²SCAN+SOC) used 40 vCPU-minutes.", "A calculation may also rest on runs that weren't added for it."]}}